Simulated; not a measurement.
{"formula": "AgAlS2", "space_group": "I-42d", "property": "the band gap in LAK, TASK, mTASK or HLE17, semilocal stand-ins for a hybrid", "method": {"name": "a meta-GGA made for gaps, starting from the crystal as relaxed in r²SCAN", "program": "VASP 6.6.1", "settings": {"functional": "TASK"}, "run_in": "TASK", "in_general": "Each meta-GGA is self-consistent on the ground state's structure and magnetic order, without spin–orbit coupling. In our tests against measured gaps, mean errors for s–p semiconductors and wide-gap insulators were: TASK +0.1 and −0.5 eV, mTASK +0.4 and +0.5, LAK −0.2 and −2.4, HLE17 −0.3 and −1.7, and r²SCAN −0.6 and −2.5. All were low for oxides with empty d shells, and TASK averaged −0.7 in oxides and fluorides. VASP gives the levels, and our own scripts find the band edges. Any check in GPAW calls Libxc through a wrapper of our own for LAK and HLE17, and makes some of its PAW files afresh."}, "values": {"band_gap_in_TASK_in_eV": 3.65, "excess_of_the_least_direct_gap_over_the_band_gap_in_TASK_in_eV": 0}, "structure": {"cell": {"a": 5.732, "c": 10.34}, "sites": [["Ag", "4a", 0, 0, 0], ["Al", "4b", 0, 0, 0.5], ["S", "8d", 0.2953, 0.25, 0.125]], "relaxed_in": "r²SCAN", "starting_structure": "a measured one from the Crystallography Open Database"}, "notes_on_the_results": {"notes": ["Band gap in TASK, by VASP, on the structure that r²SCAN gave: 3.65 eV, direct, at Γ.", "Band gap in r²SCAN itself, by our DFT code in the ground state: 2.50 eV, indirect, from a point near k = (0.57, 0, 0) to Γ. Here k is in the reciprocal axes of the conventional cell."]}, "run_times": {"this_calculation": ["VASP, TASK ground state and band-edge search (8 atoms, 75 k-points): 2.5 min on 16 vCPUs (Intel Xeon)."]}}